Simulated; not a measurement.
{"formula": "Zr4Ti2Ga3N3", "space_group": "C2/c", "property": "electric field gradients and quadrupole couplings", "method": {"name": "r²SCAN", "program": "dft", "known_error": "In our tests on 74 crystals, 83 quadrupole couplings of various elements lay typically 10% from the measured ones, and within 25% four times in five, though small ones can be far off."}, "notes": ["The gradients are for atoms at rest. Vzz is the tensor's principal value of largest size. A coupling is the size of eQVzz/h, for the isotope's tabulated quadrupole moment Q (Stone, IAEA, INDC(NDS)-0833, 2021). A site's number counts its element's sites in the structure's order."], "values": {"sites": {"Zr1": {"Vzz_1e21_V_per_m2": 2.17, "asymmetry": 0.28, "isotope": "91Zr", "quadrupole_coupling_size_MHz": 9.25, "highest_NQR_line_MHz": 2.73}, "Zr2": {"Vzz_1e21_V_per_m2": 2.02, "asymmetry": 0.28, "isotope": "91Zr", "quadrupole_coupling_size_MHz": 8.6, "highest_NQR_line_MHz": 2.54}, "Ti": {"Vzz_1e21_V_per_m2": 0.74, "asymmetry": 0.18, "isotope": "49Ti", "quadrupole_coupling_size_MHz": 4.39, "highest_NQR_line_MHz": 0.938}, "Ga1": {"Vzz_1e21_V_per_m2": -14.2, "asymmetry": 0.38, "Vzz_axis": "at 90° to its shortest bond (to Ga)", "isotope": "69Ga", "quadrupole_coupling_size_MHz": 58.5, "highest_NQR_line_MHz": 30.0}, "Ga2": {"Vzz_1e21_V_per_m2": -14.2, "asymmetry": 0.35, "Vzz_axis": "at 89° to its shortest bond (to Ga)", "isotope": "69Ga", "quadrupole_coupling_size_MHz": 58.6, "highest_NQR_line_MHz": 29.9}, "N1": {"Vzz_1e21_V_per_m2": 0.22, "asymmetry": 0.43, "isotope": "14N", "quadrupole_coupling_size_MHz": 0.108, "highest_NQR_line_MHz": 0.093}, "N2": {"Vzz_1e21_V_per_m2": -0.14, "asymmetry": 0.71, "isotope": "14N", "quadrupole_coupling_size_MHz": 0.068, "highest_NQR_line_MHz": 0.063}}}, "structure": {"cell": {"a": 9.564, "b": 5.524, "c": 13.943, "beta": 103.27}, "sites": [["Zr", "8f", 0.1154, 0.0816, 0.0949], ["Zr", "8f", 0.217, 0.0848, 0.4051], ["Ti", "8f", 0.0572, 0.4155, 0.919], ["Ga", "4e", 0, 0.8694, 0.25], ["Ga", "8f", 0.143, 0.4402, 0.2491], ["N", "4c", 0.25, 0.25, 0], ["N", "8f", 0.081, 0.2571, 0.5]], "relaxed_in": "r²SCAN", "starting_structure": "a calculated one from the Open Quantum Materials Database"}, "ground_state": {"method": "r²SCAN", "program": "dft", "energy_above_hull_meV_per_atom": 64, "magnetic_order": "none"}, "notes_on_the_results": {"notes": ["By Löwdin's projections, Ga1's p orbital along the axis of Vzz holds 1.06 electrons, and the two across it 0.68 each on average; Ga2's p orbital along the axis of Vzz holds 1.06 electrons, and the two across it 0.68 each on average. These counts move charge from anions to cations, so they compare only between sites with like neighbours, and to about 0.03 electron. In our tests such counts followed large changes of a gradient, but not always those of about 10%.", "At Zr1, Zr2, Ti, N1 and N2, a coarser mesh of k-points may change the gradient by up to a quarter, or by 0.04 × 10²¹ V/m² where it is small."]}, "run_times": {"this_property": ["r²SCAN single point with electric field gradients, 2 runs (24 atoms): 13 s (300 k-points) and 32 s (576 k-points) on 16 vCPUs (AMD EPYC).", "r²SCAN single point (24 atoms, 300 k-points): 38 s on 16 vCPUs (AMD EPYC).", "Together these used 22 vCPU-minutes."]}}